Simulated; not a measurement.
{"formula": "VWO4", "space_group": "Pbcn", "property": "phonon spectrum", "method": {"name": "harmonic phonons by finite displacements in r²SCAN+U", "program": "Our DFT code for the forces and phonopy 4.13 for the interpolation, with our own scripts for the force constants and sums", "known_error": "In our tests of r²SCAN, 11 of 136 crystals with a measured structure had an imaginary mode, and in 7 crystals whose lowest mode was at 20i to 73i cm⁻¹, VASP's lay within 9 cm⁻¹ of it."}, "notes": ["The force constants are from frozen waves at 8 distinct wavevectors, on a superlattice that is at least 9 Å across.", "The electrons are smeared by 0.15 eV, which weakens any anomaly that comes from the Fermi surface.", "The zone's boundary is listed only where a wave doubles the cell.", "r²SCAN can invent an imaginary mode in a magnetic metal: in our test it gave a stable ferromagnet (hcp Co) a large one, in two programs.", "The k-points can move a metal's low modes far: in our tests a denser mesh raised one by half in one metal, and made a large imaginary one real in another.", "The dispersion's lines are in the reciprocal axes of the conventional cell, and run from Γ up to the wave that doubles the primitive cell. A point with * is interpolated, which is least sure for the lowest branches, and can make a real mode imaginary. On a superlattice under 10 Å across, a low mode with * can be off by half or more, as one was in our test of HfVGe.", "A negative frequency is an imaginary one.", "Wavevectors q are in the reciprocal axes of the conventional cell.", "The values leave out spin–orbit coupling.", "The remaining notes are on the crystal's structure and ground state.", "The magnetic orders were compared without spin–orbit coupling, which is strong on W, and can change which is lowest.", "r²SCAN+U can choose the wrong magnetic order, or give one to a crystal that really has none."], "caution": "Some of these results are doubtful; see the notes after them.", "values": {"has_imaginary_modes": null, "most_imaginary_frequency_cm-1": null, "most_imaginary_at": null, "highest_frequency_cm-1": null, "optical_frequencies_at_gamma_cm-1": null, "frequencies_at_zone_boundary_cm-1": null, "dispersion_cm-1": null, "density_of_states": null, "mean_frequency_cm-1": null, "zero_point_energy_meV_per_atom": null, "vibrational_entropy_J_per_K_mol_atoms": null, "isochoric_heat_capacity_J_per_K_mol_atoms": null}, "structure": {"cell": {"a": 4.505, "b": 11.538, "c": 4.902}, "sites": [["V", "4c", 0, 0.0633, 0.25], ["W", "4c", 0, 0.322, 0.25], ["O", "8d", 0.232, 0.1918, 0.0752], ["O", "8d", 0.247, 0.0658, 0.5804]], "relaxed_in": "r²SCAN+U (U = 1 eV on V and 3 eV on W)", "starting_structure": "a calculated one from the Materials Project"}, "ground_state": {"method": "r²SCAN+U", "program": "our DFT code", "energy_above_hull_meV_per_atom": 51, "magnetic_order": "ferromagnetic"}, "notes_on_the_results": {"notes": ["The imaginary modes weren't calculated again with more k-points, although too few can make one where the bands are steep.", "There are imaginary modes at 2 of the 8 wavevectors that were calculated. The lowest calculated mode is 771i cm⁻¹ at Γ. It has 88% of its kinetic energy on O. O moves furthest. So the crystal, as calculated, would distort at 0 K. But the noise in the force constants is put at 0.84 eV/Å², far above the usual. With a Hubbard U that can mean that the slightest shifts rearrange the electrons, so that the forces aren't proportional to them. The size of that frequency then means little.", "The sums over the modes don't count as values, since they need every mode to be real. With every imaginary mode, which is 1.7% of all, taken as a real one of the same size, the sums over the zone give a mean frequency of 368 cm⁻¹, a zero-point energy of 68.4 meV per atom, and at 298 K an entropy of 17.2 and a heat capacity of 18.9 J/(K·mol of atoms).", "With a Hubbard U, so large an imaginary mode, beside unusually noisy force constants, probably means that the electrons' calculated state is itself unstable, or nearly so, to an order of charges or orbitals that its cell or symmetry leaves out. It then doesn't show that the real crystal distorts. So none of its frequencies counts as a value.", "It's calculated as a metal, without LO–TO splitting, so if the real crystal has a gap, the top of each band of modes may be too low.", "The forces are those of its calculated ferromagnetic order at 0 K.", "The remaining notes are on the crystal's structure and ground state.", "The crystal lies 51 meV per atom above another structure of this formula, one built by analogy with a form of CrWO₄, in space group Cmmm.", "The crystal comes out as a metal with its U, which suits insulators: a U favours moments, and an order of charges or orbitals that would open a gap can be missed."]}, "run_times": {"this_property": ["Our DFT code, r²SCAN+U single point, 85 runs (spin-polarised): from 38 s (24 atoms, 192 k-points) to 4.5 min (48 atoms, 96 k-points) on 16 vCPUs, summing to 4.3 h.", "phonopy, phonon spectrum and thermal properties from given force constants (24 atoms): 2 s on 4 vCPUs (AMD EPYC).", "phonopy, phonon density of states from given force constants (24 atoms): 2 s on 4 vCPUs (AMD EPYC).", "phonopy, phonon dispersion from given force constants (24 atoms): 1 s on 4 vCPUs (AMD EPYC).", "Together these used 70 vCPU-hours."]}}